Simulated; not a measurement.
{"formula": "CrNiPd3", "space_group": "C2/c", "property": "relaxed structure and formation energy", "method": {"name": "r²SCAN", "program": "dft", "known_error": "On magnetic metals in our tests, it missed measured formation enthalpies by 0.08 eV per atom and volumes by 2% on average. Its competing phases and elements may have used any of our builds. Put on one zero, their energies agreed within 0.13 meV per atom in nine of ten, but about one magnetic run in fifty ended in another state."}, "notes": ["A learned potential took the relaxation's first steps, and DFT finished it. No distortion of lower symmetry was looked for, except any that an order of spins or orbitals brings, so the crystal may be unstable against one.", "The hull is built from a list of measured and predicted phases of these elements, in the same method. Most of those were relaxed by a learned potential and then loosely by DFT, which in a few left the potential's cell as it was.", "In our tests the cohesive energies of 22 transition metals missed by 0.4 eV per atom on average, and a compound carries its elements' errors in proportion.", "The states at the Fermi level are averaged over about 0.1 eV.", "A label such as Pd1 counts that element's sites, in the structure's order.", "Our list of phases has no other structure of this formula, so none was compared.", "r²SCAN puts the magnetic metals Cr, Fe and Co too low in energy beside many of their compounds, so one that has been made can seem unstable, most of all where that element is among its competing phases. In our tests, the formation energies of CoSb, Co₂P, Zr₂Co, HfCo₂, FeGe, FeSi and Cr₃Si lay about 0.1 to 0.2 eV per atom above measured ones, but those of Pt's alloys with Cr or Fe (CrPt₃, FePt, FePt₃ and Fe₃Pt) lay about as far below.", "r²SCAN can give a metal moments that are too large, or that the real one lacks, and can choose the wrong order."], "caution": "Some of these results are doubtful; see the notes after them.", "structure": {"cell": {"a": 4.601, "b": 13.846, "c": 4.599, "beta": 106.77}, "sites": [["Cr", "4e", 0, 0.1512, 0.25], ["Ni", "4e", 0, 0.3506, 0.25], ["Pd", "4e", 0, 0.5536, 0.25], ["Pd", "4e", 0, 0.7498, 0.25], ["Pd", "4e", 0, 0.9447, 0.25]], "relaxed_in": "r²SCAN", "before_relaxation": {"source": "a calculated one from the Alexandria database", "space_group": "Cc", "cell": {"a": 4.622, "b": 13.913, "c": 4.63, "beta": 106.55}, "sites": [["Cr", "4a", 0, 0.1526, 0], ["Ni", "4a", 0.0189, 0.3486, 0.0236], ["Pd", "4a", 0.0018, 0.2512, 0.5069], ["Pd", "4a", 0.4916, 0.0527, 0.9965], ["Pd", "4a", 0.4959, 0.4443, 0.9892]]}}, "values": {"formation_energy_eV_per_atom": -0.056, "energy_above_hull_meV_per_atom": 72, "cohesive_energy_eV_per_atom": 4.14, "band_gap_eV": 0.0, "states_at_fermi_level_per_eV_per_atom": 1.01, "unenhanced_sommerfeld_coefficient_mJ_per_K2_per_mol_of_atoms": 2.39, "density_g_per_cm3": 10.18, "volume_Å3_per_atom": 14.03, "magnetic_order": "antiferromagnetic", "kind_of_order_is_decided_in_this_method": true, "net_moment_μB_per_formula_unit": 0.0, "dimensions_of_bonding": 3, "is_polar": false, "nearest_neighbours_Å": {"Ni–Pd": 2.64, "Cr–Pd": 2.66}, "neighbours": {"Cr": "9 Pd at 2.66 to 2.86 Å and 3 Ni (2 at 2.74 and 1 at 2.76 Å) [cuboctahedron]", "Ni": "9 Pd at 2.64 to 2.81 Å and 3 Cr (2 at 2.74 and 1 at 2.76 Å) [cuboctahedron]", "Pd1": "3 Ni (2 at 2.65 and 1 at 2.81 Å), 2 Cr at 2.67 Å and 7 Pd (1 at 2.72, 4 at 2.74 and 2 at 2.75 Å) [cuboctahedron]", "Pd2": "4 Cr (2 at 2.67 and 2 at 2.68 Å), 4 Ni at 2.69 Å and 4 Pd (1 at 2.70, 1 at 2.72 and 2 at 2.74 Å) [cuboctahedron]", "Pd3": "2 Ni at 2.64 Å, 3 Cr (2 at 2.66 and 1 at 2.86 Å) and 7 Pd at 2.70 to 2.76 Å [cuboctahedron]"}, "shortest_distances_of_other_pairs_Å": {"Cr–Cr": 3.87, "Ni–Ni": 3.91}, "lowest_mixture_of_other_formulas": [{"formula": "CrPd3", "space_group": "Pm-3m", "share_of_atoms": 0.8, "formation_energy_eV_per_atom": -0.161, "structure_is_from": "the Materials Project"}, {"formula": "Ni", "share_of_atoms": 0.2}], "energy_above_that_mixture_meV_per_atom": 72}, "notes_on_the_results": {"notes": ["The crystal's relaxation began in space group Cc with 10 atoms in the primitive cell, and ended within 0.03 Å of the higher symmetry of space group C2/c.", "The formation energy is relative to antiferromagnetic bcc Cr, ferromagnetic fcc Ni and fcc Pd (ferromagnetic in r²SCAN, unlike the real metal; the moments lower that metal by about 10 meV per Pd atom).", "In its magnetic order, a distortion strains the crystal by up to 0.2% and shifts atoms by up to 0.02 Å, which is averaged out in the structure that is given."]}, "run_times": {"relaxation_and_ground_state": ["The learned potential PET-OMat, first guess at the structure, which DFT may not use (10 atoms): 9 s on 4 vCPUs (Intel Xeon).", "r²SCAN single point (10 atoms, 75 k-points, spin-polarised): 44 s on 4 vCPUs (Intel Xeon).", "r²SCAN single point, 18 runs (spin-polarised): from 19 s (10 atoms, 240 k-points, light settings) to 4.8 min (20 atoms, 336 k-points) on 16 vCPUs, summing to 27 min.", "r²SCAN relaxation, 6 runs (spin-polarised): from 1.9 min (10 atoms, 320 k-points, 6 steps) to 8.5 min (20 atoms, 160 k-points, 10 steps) on 16 vCPUs (Intel Xeon), summing to 20 min.", "r²SCAN single point with band energies, 2 runs (20 atoms, 336 k-points, spin-polarised): 3.4 min (bands at 214 k-points) and 3.4 min (bands at 213 k-points) on 16 vCPUs (Intel Xeon).", "Together these used 14 vCPU-hours."]}}